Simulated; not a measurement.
{"formula": "FeRu6Al5", "space_group": "Immm", "property": "plasma frequency and Fermi velocity", "method": {"name": "r²SCAN", "program": "The DFT code and BoltzTraP2 26.3.1", "known_error": "In our tests on 28 metals, its plasma frequencies missed the measured ones by 13% in the median and were mostly too high, most of all in the magnets Fe and FeSn, at 1.7 and 2.6 times the measured."}, "notes": ["BoltzTraP2 interpolated the bands from 11144 irreducible k-points. The sums over the Fermi surface are at 300 K, without spin–orbit coupling. The plasma frequency is Drude's, unscreened. All electrons are taken to have one mean free path λ, which isn't calculated. Correlations that make electrons heavier are left out.", "These are the figures of the magnetic order that is given, and can change much with that order.", "The remaining notes are on the crystal's structure and ground state.", "r²SCAN puts the magnetic metals Cr, Fe and Co too low in energy beside many of their compounds, so one that has been made can seem unstable, most of all where that element is among its competing phases.", "r²SCAN can give a metal moments that are too large, or that the real one lacks, and can choose the wrong order."], "values": {"plasma_frequency_eV": 3.07, "rms_fermi_velocity_1e5_m_per_s": 2.85, "resistivity_times_mean_free_path_1e-16_ohm_m2": 16.4, "lowest_plasma_frequency_eV": 2.83, "highest_plasma_frequency_eV": 3.3, "resistivity_times_mean_free_path_along_best_axis_1e-16_ohm_m2": 15.1, "resistivity_times_mean_free_path_along_worst_axis_1e-16_ohm_m2": 18.4}, "structure": {"cell": {"a": 4.21, "b": 5.951, "c": 12.621}, "sites": [["Fe", "2a", 0, 0, 0], ["Ru", "4h", 0, 0.2527, 0.5], ["Ru", "8l", 0, 0.2485, 0.1651], ["Al", "2d", 0.5, 0, 0.5], ["Al", "4i", 0, 0, 0.3329], ["Al", "4j", 0.5, 0, 0.1663]], "relaxed_in": "r²SCAN", "starting_structure": "a calculated one from the Alexandria database"}, "ground_state": {"method": "r²SCAN", "program": "dft", "energy_above_hull_meV_per_atom": 6, "magnetic_order": "antiferromagnetic"}, "notes_on_the_results": {"notes": ["The plasma frequency is 3.30 eV along b, 3.04 along a and 2.83 along c, with a root mean square of 3.07. On their own k-mesh, these sums have 0.58 states per eV and atom at the Fermi level.", "The resistivity times λ is 15.1 × 10⁻¹⁶ Ω m² along b, 16.0 along a and 18.4 along c, with a harmonic mean of 16.4."]}, "run_times": {"this_property": ["r²SCAN single point with band energies, 59 runs (24 atoms, 288 k-points, spin-polarised): from 44 s (bands at 77 k-points) to 2.1 min (bands at 338 k-points) on 16 vCPUs (AMD EPYC), summing to 96 min.", "BoltzTraP2, band interpolation and Boltzmann transport, 4 runs (24 atoms, 24 bands): from 5 s (77 irreducible k-points) to 14 s (1,411 irreducible k-points) on 4 vCPUs (Intel Xeon), summing to 30 s.", "BoltzTraP2, band interpolation and Boltzmann transport, 2 runs (24 atoms): 49 s (24 bands, 4,069 irreducible k-points) and 8.9 min (26 bands, 11,144 irreducible k-points) on 32 vCPUs (AMD EPYC).", "Together these used 31 vCPU-hours."]}}